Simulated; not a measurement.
{"formula": "C17H15N3O3", "space_group": "Cc", "property": "effective masses", "method": {"name": "r²SCAN+rVV10 without spin–orbit coupling or phonons, as the bare bands' conductivity masses, averaged over each edge's carriers at 300 K", "program": "The DFT code and BoltzTraP2 26.3.1"}, "notes": ["A carrier's mass is the harmonic mean over directions.", "The distance to the next band is the least at one k-point, among the states within 0.1 eV of the edge.", "Values are capped at 50 mₑ. A heavier mass is only rough, and the interpolation's noise can make it far too light.", "Coordinates of k are in the reciprocal axes of the conventional cell.", "The remaining notes are on the crystal's structure and ground state.", "In a crystal of molecules, the gap in r²SCAN+rVV10 was typically 35 to 45% narrower than by G₀W₀ in our tests."], "structure": {"cell": {"a": 6.46, "b": 11.925, "c": 18.202, "beta": 97.06}, "sites": [["C", "4a", 0, 0.0267, 0], ["C", "4a", 0.0232, 0.0702, 0.4593], ["C", "4a", 0.0375, 0.0928, 0.1891], ["C", "4a", 0.0567, 0.1221, 0.2696], ["C", "4a", 0.0565, 0.4296, 0.1694], ["C", "4a", 0.1134, 0.2204, 0.7775], ["C", "4a", 0.1087, 0.4389, 0.2455], ["C", "4a", 0.1307, 0.4763, 0.4607], ["C", "4a", 0.1537, 0.427, 0.9197], ["C", "4a", 0.1846, 0.3695, 0.1277], ["C", "4a", 0.2009, 0.1968, 0.8566], ["C", "4a", 0.2898, 0.3892, 0.2797], ["C", "4a", 0.3037, 0.4255, 0.5004], ["C", "4a", 0.3511, 0.3796, 0.9184], ["C", "4a", 0.3664, 0.3227, 0.1626], ["C", "4a", 0.3836, 0.2802, 0.8695], ["C", "4a", 0.4257, 0.33, 0.2393], ["H", "4a", 0.0313, 0.2606, 0.3891], ["H", "4a", -0.023, 0.4408, 0.4627], ["H", "4a", 0.0682, 0.1672, 0.1572], ["H", "4a", 0.0086, 0.4862, 0.2779], ["H", "4a", 0.0169, 0.3903, 0.8881], ["H", "4a", 0.0874, 0.2094, 0.8955], ["H", "4a", 0.135, 0.0649, 0.0316], ["H", "4a", 0.1762, 0.1071, 0.4584], ["H", "4a", 0.1477, 0.3612, 0.0683], ["H", "4a", 0.1521, 0.0287, 0.1812], ["H", "4a", 0.2512, 0.1092, 0.8617], ["H", "4a", 0.2839, 0.3505, 0.5324], ["H", "4a", 0.3286, 0.3968, 0.3392], ["H", "4a", 0.3813, 0.4356, 0.6685], ["H", "4a", 0.4179, 0.0308, 0.6417], ["O", "4a", 0.1632, 0.1869, 0.604], ["O", "4a", 0.2094, 0.0987, 0.3142], ["O", "4a", 0.4247, 0.1867, 0.0779], ["N", "4a", 0.2264, 0.2884, 0.7443], ["N", "4a", 0.3941, 0.3199, 0.7924], ["N", "4a", 0.4976, 0.269, 0.1123]], "relaxed_in": "r²SCAN+rVV10", "starting_structure": "a measured one from the Crystallography Open Database"}, "values": {"electron_mass_mₑ": 6.4, "electron_masses_by_direction_mₑ": {"along a": 3.4, "along b": 5.7, "normal to the ab plane": "over 50"}, "electron_density_of_states_mass_mₑ": 6.2, "effective_density_of_conduction_states_at_300_K_per_cm3": 3.9e+20, "conduction_bottom_at": "zone-boundary point k = (0, 1, 0)", "distance_to_the_next_conduction_band_eV": 0.0, "hole_mass_mₑ": 12, "hole_masses_by_direction_mₑ": {"along a": 4.0, "along b": "over 50", "normal to the ab plane": "over 50"}, "hole_density_of_states_mass_mₑ": 13, "effective_density_of_valence_states_at_300_K_per_cm3": 1.2e+21, "valence_top_at": "near k = (0, 0.42, 0)", "distance_to_the_next_valence_band_eV": 0.0}, "ground_state": {"method": "r²SCAN+rVV10", "program": "dft", "energy_above_hull_meV_per_atom": 305, "magnetic_order": "none"}, "notes_on_the_results": {"notes": ["Electrons, whose edge lies at the zone-boundary point k = (0, 1, 0): 3.42 mₑ along a, 5.72 along b and 490 normal to the ab plane, with a harmonic mean of 6.40. Their density-of-states mass, with all bands and valleys, is 6.19 mₑ. At the edge's own wavevector, the next band lies 0.01 eV higher. Among the states within 0.1 eV of the edge, that vertical distance falls to zero.", "The valence band comes within 0.02 eV of its top at the zone-boundary point k = (0, 1, 0) too.", "Holes, whose edge lies at a point near k = (0, 0.42, 0): 3.98 mₑ along a, 250 along b and 410 normal to the ab plane, with a harmonic mean of 11.6. Their band comes within 0.02 eV of that edge at the zone-boundary point k = (0, 1, 0), where the gap counts as direct. Their density-of-states mass, with all bands and valleys, is 12.9 mₑ. At the edge's own wavevector, the next band lies 0.01 eV lower. Among the states within 0.1 eV of the edge, that vertical distance falls to zero.", "The remaining notes are on the crystal's structure and ground state.", "Its volume ends 7% smaller than in the measured structure from which it began. The calculation leaves out thermal and zero-point expansion."], "on_the_method": {"known_error": "We have no test on crystals of molecules or on bands as narrow as its electrons' and holes', whose masses depend strongly on the functional, and whose real carriers often hop as small polarons."}}, "run_times": {"this_property": ["r²SCAN+rVV10 single point with band energies, 5 runs (76 atoms, 12 k-points): from 21 s (bands at 1 k-point) to 3.7 min (bands at 320 k-points) on 16 vCPUs, summing to 8.0 min.", "BoltzTraP2, band interpolation and Boltzmann transport (76 atoms, 4 bands, 103 irreducible k-points): 2 s on 4 vCPUs (AMD EPYC).", "Together these used 2.1 vCPU-hours."]}}